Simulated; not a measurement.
{"formula": "SrHf4Se8", "space_group": "R-3m", "property": "optical response and colour of a metal", "method": {"name": "r²SCAN+rVV10", "program": "dft", "known_error": "In our tests on 21 metals, its reflectance near 633 nm missed the measured one by 4 percentage points in the median, but by 19 to 28 in copper, TiN and AuAl₂, and in an earlier test by 38 in VN."}, "notes": ["The spectrum is that of independent particles, without local fields or spin–orbit coupling. The free electrons' damping isn't calculated, but taken as 0.1 eV. The transitions between bands are smeared by 0.1 eV, and their lifetimes, which would smooth peaks and dips, are left out.", "A reflectance is a flat surface's at normal incidence, and the colour is that of its mirror reflection in daylight. They and ε are means over polarisations. The film is free-standing and has that mean ε, and the sunlight is AM1.5G. The sphere is far smaller than the wavelength, and a value for a range is a mean over photon energy.", "The lowest plasmon is taken as the first energy at which ε₁ rises through zero with an ε₂ under 2, or under 5 if that zero is sharp. The strongest peak of energy loss can lie far higher."], "values": {"unscreened_plasma_energy_of_free_electrons_eV": 3.02, "least_unscreened_plasma_energy_over_polarisations_eV": 0.98, "polarisation_of_plasmon_and_onset": "across c", "lowest_plasmon_eV": 1.34, "interband_onset_eV": null, "width_of_clear_window_above_plasmon_eV": 0.68, "reflectance_percent": {"450 nm": 34, "550 nm": 32, "633 nm": 23, "650 nm": 22}, "permittivity_at_633_nm": {"ε1": 8.3, "ε2": 0.35}, "interband_ε2": {"0.5 eV": 3.8, "0.75 eV": 0.64, "1 eV": 0.21, "1.25 eV": 0.08, "1.5 eV": 0.04, "2 eV": 0.48, "3 eV": 4.0, "5 eV": 4.8}, "colour_CIELAB": {"L*": 63, "a*": -10, "b*": -3, "C*": 10}, "sunlight_absorbed_by_an_opaque_piece_percent": 66, "daylight_through_a_10_nm_film_percent": 55, "width_of_hyperbolic_range_eV": 0.84, "absorption_of_a_small_sphere_in_water_um2_per_um3": {"400 to 700 nm": 12, "700 to 1350 nm": 12}, "mean_interband_ε2_from_800_to_2500_nm": 0.56}, "structure": {"cell": {"a": 7.487, "c": 21.819}, "sites": [["Sr", "3a", 0, 0, 0], ["Hf", "3b", 0, 0, 0.5], ["Hf", "9d", 0.5, 0, 0.5], ["Se", "6c", 0, 0, 0.2388], ["Se", "18h", 0.1635, 0.8365, 0.5729]], "relaxed_in": "r²SCAN+rVV10", "starting_structure": "a calculated one from the Alexandria database"}, "ground_state": {"method": "r²SCAN+rVV10", "program": "dft", "energy_above_hull_meV_per_atom": 8, "magnetic_order": "none"}, "notes_on_the_results": {"notes": ["The free electrons' plasma energy is 3.02 eV (3.6 across c and 1.0 along c). The plasmon is given for light polarised across c, where the crystal conducts best. With the transitions between bands, the lowest plasmon lies at 1.34 eV, where that polarisation's ε₁ rises through zero and ε₂, with the free electrons' part, is 0.59. By axis, the lowest plasmons are: 1.34 eV across c and none under 8 eV (a zero at 0.38 eV is too damped) along c.", "Up to 8 eV, the mean ε₂ of the transitions between bands has local peaks of 9.8 at 2.5 eV and 9.0 at 5.9 eV. For light polarised across c, the ε₂ of the transitions between bands is already over 1 at 0.3 eV, the lowest energy that is looked at, so no onset is given. But it falls under 1 higher up. Counting only energies below 5 eV, it stays there longest from 0.73 eV, and that stretch ends at 2.02 eV. It stays under 1 from the plasmon up to 2.02 eV, which is a clear window of 0.68 eV.", "At 633 nm, depending on the polarisation, it reflects 24% across c and 22% along c, a contrast of 3 points by the unrounded values.", "Between 0.5 and 5 eV, a small sphere of it in water absorbs with its most prominent peak at 1.15 eV, where its cross-section for each volume is 83 μm² per μm³ and ε is −3.5 + 0.98i for the polarisation that absorbs most. The sphere's plasmon needs ε₁ near −3.5 and a small ε₂.", "From 0.45 eV to 1.29 eV the crystal is hyperbolic: ε₁ is negative for one polarisation and positive for another, and in both larger in size than ε₂. The loss matters least at 0.84 eV, where ε is −14 + 2.7i across c and 5.3 + 0.30i along c. Its lower end is set by the positive ε₁, and just beyond it ε is 1.5 + 1.6i along c. Its upper end is set by the negative ε₁, and just beyond it ε is −0.59 + 0.64i across c."]}, "run_times": {"this_property": ["r²SCAN+rVV10 single point with independent-particle optics (13 atoms, 200 k-points, 245 bands, k·p interpolation between the k-points): 50 s on 16 vCPUs (AMD EPYC)."]}}